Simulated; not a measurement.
{"series": "A free film of a compound in the phase cubic P-43m (the rhombohedral R3m phase before any strain) with (111) faces, 5 layers of cations thick, at its crystal's own lattice, with 1 × (HF taken up) on each face of the cell", "what_changes": "the compound", "about": "These values are gathered from the members' own records, and the series may have further members that aren't given here. A pair of members is compared in the methods that have both. The methods disagree on it if two put it in opposite orders, each by more than any stated margin, and it's otherwise too close to tell if one is within that margin. Signs are counted likewise. A percentage is null where the mean size is within the margin. Agreement between methods doesn't show that they're right.", "quantities": [{"quantity": "the film's energy over the compound's usual crystal, against free HF at 0 K, in meV per cation", "methods_and_checks": ["Single points, in VASP unless another code is named, on r²SCAN+rVV10 structures that the learned potential PET-MAD searched, at 0 K with static nuclei. One-shot HSE06 is HSE06's energy and levels on r²SCAN+rVV10's orbitals, without self-consistency. It hasn't been checked against measurements. A search with twice the effort, from another seed, found a lower form, by over 0.02 J/m², in 3 of 34 films with an ending or moved ions that keep their phase. The largest gain was 0.09 J/m², or 8% of their mean surface energy. The records give the forms so found, but a film with no such start may have missed as much."], "members": [{"member": "HfO2", "note": "It has left its phase, as it was cut, and its middle fits the tetragonal (P4₂/nmc) crystal. Its cut leaves two unlike faces.", "r²SCAN+rVV10": 306.4, "r²SCAN": 267.7, "PBEsol": 247.7, "LDA": 256.7, "one-shot HSE06": 256.7}, {"member": "ZrO2", "note": "It has left its phase, as it was cut, and its middle fits the tetragonal (P4₂/nmc) crystal. Its cut leaves two unlike faces.", "r²SCAN+rVV10": 236.2, "r²SCAN": 200.8, "PBEsol": 194.4, "LDA": 199.0, "one-shot HSE06": 201.9}], "agreement": {"margin": 3.0, "all methods": {"on_each_member's_sign": {"agree": 2, "disagree": 0}, "on_each_pair's_order": {"agree": 1, "disagree": 0}}, "r²SCAN against r²SCAN+rVV10": {"on_each_member's_sign": {"agree": 2, "disagree": 0}, "on_each_pair's_order": {"agree": 1, "disagree": 0}, "mean_difference": -37.0, "mean_absolute_difference_as_percent_of_the_mean_size": 13.7, "mean_absolute_difference_in_changes_between_members_as_percent_of_their_mean_size": 4.7}, "PBEsol against r²SCAN+rVV10": {"on_each_member's_sign": {"agree": 2, "disagree": 0}, "on_each_pair's_order": {"agree": 1, "disagree": 0}, "mean_difference": -50.2, "mean_absolute_difference_as_percent_of_the_mean_size": 18.5, "mean_absolute_difference_in_changes_between_members_as_percent_of_their_mean_size": 24.1}, "LDA against r²SCAN+rVV10": {"on_each_member's_sign": {"agree": 2, "disagree": 0}, "on_each_pair's_order": {"agree": 1, "disagree": 0}, "mean_difference": -43.4, "mean_absolute_difference_as_percent_of_the_mean_size": 16.0, "mean_absolute_difference_in_changes_between_members_as_percent_of_their_mean_size": 17.8}, "one-shot HSE06 against r²SCAN+rVV10": {"on_each_member's_sign": {"agree": 2, "disagree": 0}, "on_each_pair's_order": {"agree": 1, "disagree": 0}, "mean_difference": -42.0, "mean_absolute_difference_as_percent_of_the_mean_size": 15.5, "mean_absolute_difference_in_changes_between_members_as_percent_of_their_mean_size": 21.9}}}, {"quantity": "the film's gap, in eV", "methods_and_checks": ["Single points, in VASP unless another code is named, on r²SCAN+rVV10 structures that the learned potential PET-MAD searched, at 0 K with static nuclei. One-shot HSE06 is HSE06's energy and levels on r²SCAN+rVV10's orbitals, without self-consistency. The crystals' ionisation energies in HSE06, one-shot or self-consistent, against 9 from photoemission on oxides and GaN: 7% off on average (our mark is 10%), and 3 are too large in size; the changes between them are 71% off (mark 50%), and 24 of 27 go the right way. This missed our marks. A search with twice the effort, from another seed, found a lower form, by over 0.02 J/m², in 3 of 34 films with an ending or moved ions that keep their phase. The largest gain was 0.09 J/m², or 8% of their mean surface energy. The records give the forms so found, but a film with no such start may have missed as much. With hydrogen on the faces, the levels depend on which of several nearly tied arrangements is lowest. In 33 of our first 94 watered films with several forms, those within 0.1 eV of each other differed by over 0.5 eV in the vacuum's step, and by up to 1.9 eV, or 30% of an ionisation energy. One-shot gaps are wider than self-consistent ones by 10% in TiO2, 32% in CeO2, and within 5% of them in our other compounds that had both."], "members": [{"member": "HfO2", "note": "It has left its phase, as it was cut, and its middle fits the tetragonal (P4₂/nmc) crystal. Its cut leaves two unlike faces.", "r²SCAN+rVV10": 5.03, "one-shot HSE06": 6.25}, {"member": "ZrO2", "note": "It has left its phase, as it was cut, and its middle fits the tetragonal (P4₂/nmc) crystal. Its cut leaves two unlike faces.", "r²SCAN+rVV10": 4.52, "one-shot HSE06": 5.75}], "agreement": {"margin": 0.05, "one-shot HSE06 against r²SCAN+rVV10": {"on_each_member's_sign": {"agree": 2, "disagree": 0}, "on_each_pair's_order": {"agree": 1, "disagree": 0}, "mean_difference": 1.23, "mean_absolute_difference_as_percent_of_the_mean_size": 25.7, "mean_absolute_difference_in_changes_between_members_as_percent_of_their_mean_size": 2.0}}}, {"quantity": "the energy of the change from the bare film, against free HF at 0 K, in eV for each (HF taken up)", "methods_and_checks": ["Single points, in VASP unless another code is named, on r²SCAN+rVV10 structures that the learned potential PET-MAD searched, at 0 K with static nuclei. One-shot HSE06 is HSE06's energy and levels on r²SCAN+rVV10's orbitals, without self-consistency. It hasn't been checked against measurements. A search with twice the effort, from another seed, found a lower form, by over 0.02 J/m², in 3 of 34 films with an ending or moved ions that keep their phase. The largest gain was 0.09 J/m², or 8% of their mean surface energy. The records give the forms so found, but a film with no such start may have missed as much."], "members": [{"member": "HfO2", "note": "It has left its phase, as it was cut, and its middle fits the tetragonal (P4₂/nmc) crystal. Its cut leaves two unlike faces.", "r²SCAN+rVV10": -2.57, "r²SCAN": -2.512, "PBEsol": -2.341, "LDA": -2.653, "one-shot HSE06": -2.396}, {"member": "ZrO2", "note": "It has left its phase, as it was cut, and its middle fits the tetragonal (P4₂/nmc) crystal. Its cut leaves two unlike faces.", "r²SCAN+rVV10": -2.444, "r²SCAN": -2.391, "PBEsol": -2.249, "LDA": -2.508, "one-shot HSE06": -2.307}], "agreement": {"margin": 0.03, "all methods": {"on_each_member's_sign": {"agree": 2, "disagree": 0}, "on_each_pair's_order": {"agree": 1, "disagree": 0}}, "r²SCAN against r²SCAN+rVV10": {"on_each_member's_sign": {"agree": 2, "disagree": 0}, "on_each_pair's_order": {"agree": 1, "disagree": 0}, "mean_difference": 0.0555, "mean_absolute_difference_as_percent_of_the_mean_size": 2.2, "mean_absolute_difference_in_changes_between_members_as_percent_of_their_mean_size": 4.0}, "PBEsol against r²SCAN+rVV10": {"on_each_member's_sign": {"agree": 2, "disagree": 0}, "on_each_pair's_order": {"agree": 1, "disagree": 0}, "mean_difference": 0.212, "mean_absolute_difference_as_percent_of_the_mean_size": 8.5, "mean_absolute_difference_in_changes_between_members_as_percent_of_their_mean_size": 27.0}, "LDA against r²SCAN+rVV10": {"on_each_member's_sign": {"agree": 2, "disagree": 0}, "on_each_pair's_order": {"agree": 1, "disagree": 0}, "mean_difference": -0.0735, "mean_absolute_difference_as_percent_of_the_mean_size": 2.9, "mean_absolute_difference_in_changes_between_members_as_percent_of_their_mean_size": 15.1}, "one-shot HSE06 against r²SCAN+rVV10": {"on_each_member's_sign": {"agree": 2, "disagree": 0}, "on_each_pair's_order": {"agree": 1, "disagree": 0}, "mean_difference": 0.155, "mean_absolute_difference_as_percent_of_the_mean_size": 6.2, "mean_absolute_difference_in_changes_between_members_as_percent_of_their_mean_size": 29.4}}}]}